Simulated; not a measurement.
{"series": "Hf0.5Zr0.5O2 with 2 Sn on cation sites, in a cell of 32 formula units, as a (111) film", "what_changes": "the strain", "about": "These values are gathered from the members' own records, and the series may have further members that aren't given here. A pair of members is compared in the methods that have both. The methods disagree on it if two put it in opposite orders, each by more than any stated margin, and it's otherwise too close to tell if one is within that margin. Signs are counted likewise. A percentage is null where the mean size is within the margin. Agreement between methods doesn't show that they're right.", "quantities": [{"quantity": "the monoclinic (P2₁/c) phase's energy over that of the polar phase in the film's named orientation, in meV per formula unit"}, {"quantity": "the tetragonal (P4₂/nmc) phase's energy over that of the polar phase in the film's named orientation, in meV per formula unit"}, {"quantity": "the best-oriented polar phase's energy over that of the polar phase in the film's named orientation, in meV per formula unit"}, {"quantity": "the polar phase's gap, in eV", "methods_and_checks": ["DFT, from structures that the learned potential PET-MAD proposed. Each semilocal functional has its own relaxations, and any other method is a single point on those of r²SCAN+rVV10. A film is a bulk cell, strained from its own composition's stress-free polar phase. The gap counts a defect's level. The nearest checks against measurements follow. The HSE06 gap, against a film of Hf0.5Zr0.5O2: 6% too high on 1 value (mark 10%). This met our marks."], "agreement": {"margin": 0.03, "all methods": {"on_each_pair's_order": {"agree": 1, "disagree": 1, "too_close_to_tell": 1}}, "r²SCAN against r²SCAN+rVV10": {"on_each_pair's_order": {"agree": 1, "disagree": 0, "too_close_to_tell": 2}, "mean_difference": -0.00667, "mean_absolute_difference_as_percent_of_the_mean_size": 0.8}, "PBEsol against r²SCAN+rVV10": {"on_each_pair's_order": {"agree": 2, "disagree": 0, "too_close_to_tell": 1}, "mean_difference": -0.68, "mean_absolute_difference_as_percent_of_the_mean_size": 15.6}, "LDA against r²SCAN+rVV10": {"on_each_pair's_order": {"agree": 2, "disagree": 0, "too_close_to_tell": 1}, "mean_difference": -0.637, "mean_absolute_difference_as_percent_of_the_mean_size": 14.6}, "HSE06 against r²SCAN+rVV10": {"on_each_pair's_order": {"agree": 2, "disagree": 0, "too_close_to_tell": 1}, "mean_difference": 1.1, "mean_absolute_difference_as_percent_of_the_mean_size": 25.3}}}, {"quantity": "the barrier to uniform reversal by the tetragonal structure, in meV per formula unit"}, {"quantity": "the barrier to uniform reversal across the cation planes, in meV per formula unit"}, {"quantity": "the barrier on the lowest free path found, in meV per formula unit"}, {"quantity": "the polarisation that reverses by the tetragonal structure, in μC/cm²", "methods_and_checks": ["DFT, from structures that the learned potential PET-MAD proposed. Each semilocal functional has its own relaxations, and any other method is a single point on those of r²SCAN+rVV10. A film is a bulk cell, strained from its own composition's stress-free polar phase. The nearest checks against measurements follow, for r²SCAN+rVV10. The polarisation by the tetragonal route, against spontaneous ones inferred from Y-doped HfO2 films: 12% off on 3 values (mark 20%). This met our marks. That polarisation, against √3 times the remanent one of (111) HfO2 films with Ce, Y or Zr: 2.1 times as large on 5 values (mark 20%); the changes are 46% off; 2 of 2 go the right way. This missed our marks. A remanent value counts only the part of a film that is polar and switches."], "agreement": {"margin": 0.3, "all methods": {"on_each_pair's_order": {"agree": 3, "disagree": 0}}, "r²SCAN against r²SCAN+rVV10": {"on_each_pair's_order": {"agree": 3, "disagree": 0}, "mean_difference": -2.67, "mean_absolute_difference_as_percent_of_the_mean_size": 5.2}, "PBEsol against r²SCAN+rVV10": {"on_each_pair's_order": {"agree": 3, "disagree": 0}, "mean_difference": 0.6}, "LDA against r²SCAN+rVV10": {"on_each_pair's_order": {"agree": 3, "disagree": 0}, "mean_difference": 3.4, "mean_absolute_difference_as_percent_of_the_mean_size": 6.6}}}, {"quantity": "the polarisation that reverses across the cation planes, in μC/cm²", "methods_and_checks": ["DFT, from structures that the learned potential PET-MAD proposed. Each semilocal functional has its own relaxations, and any other method is a single point on those of r²SCAN+rVV10. A film is a bulk cell, strained from its own composition's stress-free polar phase. The nearest checks against measurements follow, for r²SCAN+rVV10. The polarisation by the tetragonal route, against spontaneous ones inferred from Y-doped HfO2 films: 12% off on 3 values (mark 20%). This met our marks. That polarisation, against √3 times the remanent one of (111) HfO2 films with Ce, Y or Zr: 2.1 times as large on 5 values (mark 20%); the changes are 46% off; 2 of 2 go the right way. This missed our marks. A remanent value counts only the part of a film that is polar and switches."], "agreement": {"margin": 0.3, "all methods": {"on_each_pair's_order": {"agree": 3, "disagree": 0}}, "r²SCAN against r²SCAN+rVV10": {"on_each_pair's_order": {"agree": 3, "disagree": 0}, "mean_difference": 2.03, "mean_absolute_difference_as_percent_of_the_mean_size": 2.9}, "PBEsol against r²SCAN+rVV10": {"on_each_pair's_order": {"agree": 3, "disagree": 0}, "mean_difference": -0.333, "mean_absolute_difference_as_percent_of_the_mean_size": 0.5}, "LDA against r²SCAN+rVV10": {"on_each_pair's_order": {"agree": 3, "disagree": 0}, "mean_difference": -1.17, "mean_absolute_difference_as_percent_of_the_mean_size": 1.7}}}]}